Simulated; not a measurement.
{"formula": "Ba3GeO", "space_group": "Pm-3m", "property": "relaxed structure and formation energy", "method": {"name": "r²SCAN+rVV10", "program": "dft"}, "notes": ["A learned potential took the relaxation's first steps, and DFT finished it. No distortion of lower symmetry was looked for, except any that an order of spins or orbitals brings, so the crystal may be unstable against one.", "The hull is built from a list of measured and predicted phases of these elements, in the same method. Most of those were relaxed by a learned potential and then loosely by DFT, which in a few left the potential's cell as it was.", "The formation energy is relative to bcc Ba, diamond Ge and O₂ molecules."], "caution": "Some of these results are doubtful; see the notes after them.", "values": {"formation_energy_eV_per_atom": -1.528, "energy_above_hull_meV_per_atom": 35, "cohesive_energy_eV_per_atom": 4.25, "band_gap_eV": 0.0, "states_at_fermi_level_per_eV_per_atom": 0.02, "unenhanced_sommerfeld_coefficient_mJ_per_K2_per_mol_of_atoms": 0.06, "density_g_per_cm3": 5.45, "volume_Å3_per_atom": 30.51, "magnetic_order": "none", "dimensions_of_bonding": 3, "is_polar": false, "nearest_neighbours_Å": {"Ba–O": 2.67, "Ba–Ge": 3.78}, "neighbours": {"Ba": "2 O at 2.67 Å (180° apart), 8 Ba at 3.78 Å and 4 Ge at 3.78 Å", "Ge": "12 Ba at 3.78 Å [cuboctahedron]", "O": "6 Ba at 2.67 Å [OBa₆ octahedron]"}, "lowest_mixture_of_other_formulas": [{"formula": "Ba2Ge", "space_group": "Pnma", "share_of_atoms": 0.6, "formation_energy_eV_per_atom": -0.662, "structure_is_from": "the Materials Project"}, {"formula": "BaO", "space_group": "Fm-3m", "share_of_atoms": 0.4, "formation_energy_eV_per_atom": -2.831, "structure_is_from": "the Materials Project"}], "energy_above_that_mixture_meV_per_atom": 2}, "measured": ["Measured on Ba3GeO (orthorhombic inverse perovskite, Pnma): band gap 0.58 eV (ceramic, 300 K, diffuse reflectance)."], "structure": {"cell": {"a": 5.343}, "sites": [["Ba", "3c", 0, 0.5, 0.5], ["Ge", "1a", 0, 0, 0], ["O", "1b", 0.5, 0.5, 0.5]], "relaxed_in": "r²SCAN+rVV10", "before_relaxation": {"source": "a calculated one from the Open Quantum Materials Database", "space_group": "Pm-3m", "cell": {"a": 5.422}, "sites": [["Ba", "3c", 0, 0.5, 0.5], ["Ge", "1a", 0, 0, 0], ["O", "1b", 0.5, 0.5, 0.5]]}}, "notes_on_the_results": {"notes": ["The states at the Fermi level are averaged over about 0.1 eV. Its bands overlap so little that this average may be what gives it most of them, so they and the Sommerfeld coefficient are only rough.", "The crystal lies 35 meV per atom above another structure of this formula, one from the Materials Project in space group Pnma. That structure has a formation energy of −1.563 eV per atom and 30.5 Å³ per atom, and is listed with 20 atoms in its primitive cell. On its own mesh of k-points, that structure's gap is 0.5 eV in r²SCAN+rVV10 (a full calculation, which looks between those k-points, may find it up to 1 eV narrower, or closed). The Materials Project or the COD lists a sample in that space group.", "The relaxed crystal is itself among the listed phases, one built by analogy with a form of Ba₃SnO.", "No moments survive from a start with parallel spins.", "It has no gap, as the valence and conduction bands overlap, by at least 0.14 eV.", "Its bands, in r²SCAN+rVV10, touch or overlap only slightly, and that functional can close a real gap."], "on_the_method": {"known_error": "On compounds with a large volume per atom in our tests, it missed measured formation enthalpies by 0.06 eV per atom and volumes by 1.7% on average. Its competing phases and elements may have used any of our builds. Put on one zero, their energies agreed within 0.13 meV per atom in nine of ten, but about one magnetic run in fifty ended in another state."}}, "run_times": {"relaxation_and_ground_state": ["The learned potential PET-MAD, first guess at the structure, which DFT may not use (5 atoms): 16 s on 4 vCPUs (AMD EPYC).", "r²SCAN+rVV10 single point, 4 runs (5 atoms): from 5 s (256 k-points, light settings) to 9 s (256 k-points, spin-polarised, light settings) on 4 vCPUs (AMD EPYC), summing to 28 s.", "r²SCAN+rVV10 relaxation (5 atoms, 256 k-points, 4 steps): 10 s on 4 vCPUs (AMD EPYC).", "r²SCAN+rVV10 single point with band energies, 2 runs (5 atoms, 500 k-points): 7 s (bands at 9 k-points) and 9 s (bands at 68 k-points) on 4 vCPUs (AMD EPYC).", "r²SCAN+rVV10 single point with band energies (5 atoms, 500 k-points, bands at 191 k-points): 5 s on 16 vCPUs (AMD EPYC).", "Together these used 6.0 vCPU-minutes."]}}